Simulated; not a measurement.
{"formula": "Mn2Co21B6", "space_group": "Fm-3m", "property": "core-level shift in X-ray photoemission", "of": {"line": "Co 2p", "reference": "CoTe₂, in space group 164"}, "method": {"name": "r²SCAN without spin–orbit coupling, with a core electron lifted to the Fermi level on one atom in a supercell of 116 atoms, and the valence electrons relaxed (ΔSCF). Our own script subtracts the reference crystal's result", "program": "VASP 6.6.1", "known_error": "Our only tests on magnets were ten lines of Fe, Co, Ni, NiO, Co₃Sn₂S₂, CuBi₂O₄ and VN (to which r²SCAN gives moments), of which divalent Cu's lay 1.5 eV below the measured one, and the others from 0.7 below to 0.4 above, while in ionic oxides without moments most lines were about 1 eV too high."}, "notes": ["The sites of Co are numbered as the structure lists them, and a value without a site is the mean over its atoms.", "A positive shift is a higher binding energy than the reference's. The initial-state part is from the level's depth in the ground state, and the screening part is positive where the hole is screened less well than in the reference. Satellites, vibrations and surfaces are left out.", "The level's depth is from the crystal's own cell, and the screening part from two runs of the supercell with the same settings, with the hole and without. There the hole's atom is a species of its own, and the others may have softer PAW files.", "The reference was calculated at its structure as relaxed in r²SCAN+rVV10.", "The remaining notes are on the crystal's structure and ground state.", "r²SCAN puts the magnetic metals Cr, Fe and Co too low in energy beside many of their compounds, so one that has been made can seem unstable, most of all where that element is among its competing phases.", "r²SCAN can give a metal moments that are too large, or that the real one lacks, and can choose the wrong order."], "values": {"binding_energy_from_the_fermi_level_eV": 778.28, "binding_energy_shift_eV": 0.22, "initial_state_part_eV": 0.75, "screening_part_eV": -0.52, "binding_energy_from_the_fermi_level_by_site_eV": {"Co1": 778.19, "Co2": 778.18, "Co3": 778.36}, "binding_energy_shift_by_site_eV": {"Co1": 0.13, "Co2": 0.12, "Co3": 0.3}, "initial_state_part_by_site_eV": {"Co1": 1.34, "Co2": 0.59, "Co3": 0.8}, "screening_part_by_site_eV": {"Co1": -1.21, "Co2": -0.47, "Co3": -0.5}, "counted_from": "the Fermi level", "reference_counted_from": "the Fermi level"}, "structure": {"cell": {"a": 10.414}, "sites": [["Mn", "8c", 0.25, 0.25, 0.25], ["Co", "4a", 0, 0, 0], ["Co", "32f", 0.3832, 0.3832, 0.3832], ["Co", "48h", 0, 0.1716, 0.1716], ["B", "24e", 0.2727, 0, 0]], "relaxed_in": "r²SCAN", "starting_structure": "a calculated one from the Materials Project"}, "ground_state": {"method": "r²SCAN", "program": "our DFT code", "energy_above_hull_meV_per_atom": 44, "magnetic_order": "ferromagnetic"}, "notes_on_the_results": {"notes": ["The spins were started in the crystal's ferromagnetic order. The reference, CoTe₂, is calculated with no moments allowed, so any shift includes what the moments themselves do. The calculated moment on Co, if it is real, would split the line into a multiplet. That is left out, since the level is averaged over both spins, so a spectrum's tallest peak may lie elsewhere. The hole changes its atom's valence moment from 2.1 to 0.7 μB at Co1, from 1.3 to 0.3 μB at Co2 and from 1.6 to 0.5 μB at Co3. A real line then has satellites, and this is the energy of its best screened part."]}, "run_times": {"this_property": ["VASP, r²SCAN ground state with its core levels, 2 runs: 1.9 min (3 atoms, 3,600 k-points) and 20 min (29 atoms, 7×7×7 k-mesh, spin-polarised) on 16 vCPUs (AMD EPYC).", "VASP, r²SCAN ΔSCF core-level binding energy from a ground state and a core-hole run, 4 runs: from 18 min (54 atoms, 25 k-points) to 3.3 h (116 atoms, 3×3×3 k-mesh, spin-polarised) on 16 vCPUs (AMD EPYC), summing to 6.8 h.", "Together these used 114 vCPU-hours.", "Its runs, timed or not, include those on its reference."]}}